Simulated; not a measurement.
{"series": "Adatoms on Ru(0001) with Mn in a quarter of its top layer", "what_changes": "the adatom", "about": "These values are gathered from the members' own records, and the series may have further members that aren't given here. A pair of members is compared in the methods that have both. The methods disagree on it if two put it in opposite orders, each by more than any stated margin, and it's otherwise too close to tell if one is within that margin. Signs are counted likewise. A percentage is null where the mean size is within the margin. Agreement between methods doesn't show that they're right.", "quantities": [{"quantity": "barrier for hopping, in the easiest direction, in eV", "methods_and_checks": ["Plane-wave PAW in the DFT code. Sites and paths were searched on a learned potential that was corrected to each member's first method, and were converged in every semilocal one, while any hybrid's values are single points. A barrier for hopping is the highest saddle on the lowest route that was found from the adatom's lowest site to a copy of it, less that site's energy. On flat faces, mostly of metals, r²SCAN+rVV10's barriers have a median error of 26% against 87 measurements, which misses our mark of 20%. No strained, capped, alloyed or partly covered metal was among them."], "members": [{"member": "Co", "note": "Its own record lists a doubt.", "PBEsol": 0.37, "r²SCAN+rVV10": 0.534, "RPBE": 0.45}, {"member": "Cu", "PBEsol": 0.182, "r²SCAN+rVV10": 0.354, "RPBE": 0.245}, {"member": "Mo", "note": "Its own record lists a doubt.", "PBEsol": 0.802, "r²SCAN+rVV10": 1.257, "RPBE": 0.954}, {"member": "Ru", "PBEsol": 0.598, "r²SCAN+rVV10": 0.9, "RPBE": 0.749}, {"member": "W", "PBEsol": 0.896, "r²SCAN+rVV10": 1.433, "RPBE": 1.048}], "agreement": {"margin": 0.02, "all methods": {"on_each_member's_sign": {"agree": 5, "disagree": 0}, "on_each_pair's_order": {"agree": 10, "disagree": 0}}, "r²SCAN+rVV10 against PBEsol": {"on_each_member's_sign": {"agree": 5, "disagree": 0}, "on_each_pair's_order": {"agree": 10, "disagree": 0}, "mean_difference": 0.326, "mean_absolute_difference_as_percent_of_the_mean_size": 57.2, "mean_absolute_difference_in_changes_between_members_as_percent_of_their_mean_size": 55.3}, "RPBE against PBEsol": {"on_each_member's_sign": {"agree": 5, "disagree": 0}, "on_each_pair's_order": {"agree": 10, "disagree": 0}, "mean_difference": 0.12, "mean_absolute_difference_as_percent_of_the_mean_size": 21.0, "mean_absolute_difference_in_changes_between_members_as_percent_of_their_mean_size": 13.4}}}, {"quantity": "adsorption energy, in eV", "methods_and_checks": ["Plane-wave PAW in the DFT code. Sites and paths were searched on a learned potential that was corrected to each member's first method, and were converged in every semilocal one, while any hybrid's values are single points. An adsorption energy is from the clean slab and the free atom, and is negative where the atom binds. Against 26 measured adsorption energies of metal atoms, nearly all on metals, r²SCAN+rVV10's median error is 26% (0.53 eV; always guessing the measured median gives 15%), and it binds too strongly in 21. That misses our mark of 10%."], "members": [{"member": "Co", "note": "Its own record lists a doubt.", "PBEsol": -4.881, "r²SCAN+rVV10": -4.119, "RPBE": -3.646}, {"member": "Cu", "PBEsol": -3.634, "r²SCAN+rVV10": -3.669, "RPBE": -2.825}, {"member": "Mo", "note": "Its own record lists a doubt.", "PBEsol": -6.21, "r²SCAN+rVV10": -5.172, "RPBE": -4.936}, {"member": "Ru", "PBEsol": -6.397, "r²SCAN+rVV10": -5.447, "RPBE": -4.967}, {"member": "W", "PBEsol": -7.803, "r²SCAN+rVV10": -7.01, "RPBE": -6.498}], "agreement": {"margin": 0.02, "all methods": {"on_each_member's_sign": {"agree": 5, "disagree": 0}, "on_each_pair's_order": {"agree": 10, "disagree": 0}}, "r²SCAN+rVV10 against PBEsol": {"on_each_member's_sign": {"agree": 5, "disagree": 0}, "on_each_pair's_order": {"agree": 10, "disagree": 0}, "mean_difference": 0.702, "mean_absolute_difference_as_percent_of_the_mean_size": 12.4, "mean_absolute_difference_in_changes_between_members_as_percent_of_their_mean_size": 23.7}, "RPBE against PBEsol": {"on_each_member's_sign": {"agree": 5, "disagree": 0}, "on_each_pair's_order": {"agree": 10, "disagree": 0}, "mean_difference": 1.21, "mean_absolute_difference_as_percent_of_the_mean_size": 20.9, "mean_absolute_difference_in_changes_between_members_as_percent_of_their_mean_size": 13.3}}}]}